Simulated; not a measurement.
{"step": "MoO2Br2* → MoOBr2* + O*", "face": "Mo(111)", "about": "Part of a network of reactions for the thermal atomic layer deposition of Mo on itself. The slab was cut from the crystal at rev-vdW-DF2's lattice (a = 3.149 Å), and is 9.7 Å thick, with its lowest 50% of atoms held. In rev-vdW-DF2 its surface energy is 8% above that of the lowest face that was tried, (110). In rev-vdW-DF2's tests of this slab with Cl, CO and an adatom, a finer k-mesh than the energies' moved an energy of adsorption by up to 0.03 eV (1.5%), a wider cell (where the site was the same) by 0.010 eV (0.6%), and more held layers by 0.06 eV (3.7%), where the percentages are of those energies' mean size.", "method": "Plane-wave PAW DFT in our DFT code. rev-vdW-DF2 made the structures and vibrations, from starts that learned potentials proposed, and r²SCAN+rVV10, optB88-vdW and RPBE are single points on those structures. optB88-vdW is close kin to rev-vdW-DF2, so their agreement shows little, and RPBE has no dispersion, so it binds large fragments too weakly. A star marks what is adsorbed. Each fragment is alone in its cell on a clean face, where a film that grows is crowded and rough. Energies are electronic, with no zero-point energy unless they say so. The slab is Mo84, with its lowest 42 atoms held, in a cell of 1.20 nm² by 25 Å, with a dipole correction. Its k-mesh is 2×2 shifted for structures and 3×3 shifted for energies, which are extrapolated from a Gaussian smearing of 0.2 eV. Each energy had a search for lower electronic states. rev-vdW-DF2's also tested for a magnet, and the other methods have spin only where it found one. Wavenumbers are with the slab held still, so by the reduced mass the stretch of a bond to one of its atoms is too low, by up to about half where that atom is much the lighter. Reactants and products are each at their lowest found, and apart, from runs that aren't among those timed here. For a metal complex that any cycle doses, a whole silane, H2, O2, O3 and N2O, that is only among the forms in which it lands from the gas. Free molecules and solids were relaxed in rev-vdW-DF2 too, in cells and meshes of their own, and each method has one cutoff for them and the slab. Atoms count as bonded within 1.22 times the sum of their covalent radii plus 0.1 Å, and hollows of different stacking aren't told apart.", "search": "The learned potential PET-MAD began 36 scans and 80 guesses with the bonds half made, and refined the lowest, which it also tried at 24 other places. Another learned potential climbed from 32 copies of the lowest tops. DFT tried 1 of the lowest paths, and a lower one may exist. Moves between sites and conformers are taken to be faster than the step. One calculator jumped between all these structures, which is the likely cause of any warning on its trajectory's energy.", "known_errors": ["Against 15 barriers of small molecules on Ru, Rh, Ir and NiAl, derived from measurements (three are those of functionals that match molecular beams, one of them RPBE), the mean absolute error was 0.41 eV (46% of the mean size) in rev-vdW-DF2, 0.50 (55%) in r²SCAN+rVV10, 0.35 (39%) in optB88-vdW and 0.16 (18%) in RPBE. On average rev-vdW-DF2 put the 7 from the gas 0.56 eV (77%) too low, the 5 splittings on the surface 0.29 eV (31%) too low and the 3 recombinations 0.28 eV (22%) too high. In rev-vdW-DF2, 29 differences between them of over 0.2 eV (0.87 on average) were 58% off, and 86% had the right sign. So rev-vdW-DF2 missed our pass mark (0.2 eV and 25%, with differences under 50% off and 85% right in sign). RPBE met it. Trends between faces are barely tested. No measured case had a halogen, a precursor or a large ligand, or was on Mo or a silicide.", "In all 26 whole reactions that were checked against tabulated enthalpies (of metal halides, carbonyls and RuO₄), all four methods put the way from the gaseous precursor to the film too far uphill, by a mean 1.6 to 1.9 eV a molecule (47% to 57% of the mean size). Their spread doesn't show this error, and how it's shared among the steps is unknown.", "A random 162 steps were searched again on PET-MAD alone, about three times as hard and from another seed. In rev-vdW-DF2 its top was over 0.1 eV lower (about 14% of a typical barrier) in 24, and that much higher in 11. Only 10 of the lower ones were converged saddles that lead to the products, and those were at most 0.5 eV lower.", "As a test of the program alone, VASP made r²SCAN+rVV10 single points on the same structures for 1099 steps of smaller fragments without spin. Its barriers differed from our DFT code's by a mean 0.004 eV (0.6% of their mean size), and by at most 0.03."], "outcome": "The top is a saddle that was converged on DFT's forces, with a negative curvature along its mode. DFT relaxations from its two sides gave the structures before and after it. Those could stop at 0.05 eV/Å, so either may be a shelf and no true minimum.", "top_above_the_reactants_eV": {"rev-vdW-DF2": 0.76, "r²SCAN+rVV10": 0.85, "optB88-vdW": 0.69, "RPBE": 0.58, "range": "0.27 eV, 38% of their mean size (0.16 eV without RPBE)"}, "top_above_the_free_molecule_eV": {"rev-vdW-DF2": -5.7, "r²SCAN+rVV10": -6.3, "optB88-vdW": -5.65, "RPBE": -3.94, "range": "2.36 eV, 44% of their mean size (0.65 eV without RPBE)", "signs": "agree"}, "reaction_energy_eV": {"rev-vdW-DF2": 0.03, "r²SCAN+rVV10": 0.05, "optB88-vdW": -0.01, "RPBE": -0.03, "range": "0.08 eV, of values near zero (0.06 eV without RPBE)", "signs": "too near zero to tell"}, "rates": {"about": "By transition-state theory, at kT/h over the highest in free energy of the top and the two sides, with no tunnelling, diffusion or count of equivalent paths. Where two fragments meet, a constant is per site, and is to be multiplied by both coverages. The adsorbate's atoms vibrate harmonically on a rigid slab, with imaginary modes and those under 50 cm⁻¹ raised to that, which understates the entropy of what is loosely bound.", "°C": [200, 300, 400], "forward": {"rev-vdW-DF2_zero_point_change_to_the_top_eV": -0.02, "rev-vdW-DF2_prefactor_over_the_top_at_300_°C_per_s": "7.0e+12", "log10_rate_constant_per_s": {"rev-vdW-DF2": [5.0, 6.4, 7.4], "r²SCAN+rVV10": [4.0, 5.6, 6.7], "optB88-vdW": [5.7, 7.0, 7.9], "RPBE": [6.8, 7.9, 8.7], "range": [2.8, 2.3, 2.0], "range_without_RPBE": [1.7, 1.4, 1.2]}}, "backward": {"rev-vdW-DF2_zero_point_change_to_the_top_eV": -0.01, "rev-vdW-DF2_prefactor_over_the_top_at_300_°C_per_s": "4.6e+12", "log10_rate_constant_per_s": {"rev-vdW-DF2": [5.0, 6.4, 7.3], "r²SCAN+rVV10": [4.2, 5.7, 6.8], "optB88-vdW": [5.3, 6.6, 7.5], "RPBE": [6.2, 7.4, 8.2], "range": [2.0, 1.7, 1.4], "range_without_RPBE": [1.1, 0.9, 0.7]}}, "from_the_gas": {"about": "Of an ideal gas that is trapped at every collision, and then either leaves or takes this step, on 15 sites a nm².", "collisions_per_site_and_s_at_10_Pa": [4800.0, 4300.0, 4000.0], "log10_chance_per_collision": {"rev-vdW-DF2": [0.0, 0.0, 0.0], "r²SCAN+rVV10": [0.0, 0.0, 0.0], "optB88-vdW": [0.0, 0.0, 0.0], "RPBE": [0.0, 0.0, 0.0], "range": [0.0, 0.0, 0.0], "range_without_RPBE": [0.0, 0.0, 0.0]}}}, "in_rev-vdW-DF2": {"apart": {"MoO2Br2*": "Mo to 7 Mo; Br to 2 Mo (×2); O to 1 Mo; O to 2 Mo", "MoOBr2*": "Mo to 7 Mo; Br to 1 Mo (×2); O to 2 Mo", "O*": "O to 4 Mo"}, "along_the_path": {"before": {"eV_against_the_top_on_the_structures_mesh": -0.39, "parting_Mo1–O5_Å": 2.03, "bonded": "Mo to 7 Mo; Br to 1 Mo (×2); O to 2 Mo (×2)"}, "top": {"eV_against_the_top_on_the_structures_mesh": 0.0, "parting_Mo1–O5_Å": 2.72, "bonded": "Mo to 7 Mo; Br to 1 Mo (×2); O to 2 Mo (×2)"}, "after": {"eV_against_the_top_on_the_structures_mesh": -0.76, "parting_Mo1–O5_Å": 3.76, "bonded": "Mo to 7 Mo; Br to 1 Mo (×2); O to 2 Mo; O to 4 Mo"}}, "at_the_top": {"bonds_to_the_slab_Å": {"Mo1–Mo(s)": [2.56, 2.71, 2.74, 2.93, 3.01, 3.13, 3.18], "Br2–Mo(s)": [2.55], "Br3–Mo(s)": [2.54], "O4–Mo(s)": [2.02, 2.07], "O5–Mo(s)": [1.98, 2.0]}, "own_bonds_Å": {"Mo1–Br2": 2.62, "Mo1–Br3": 2.69, "Mo1–O4": 2.01}, "bader_charge_e": -2.24, "bader_charges_e": {"Mo1": 0.8, "Br2": -0.48, "Br3": -0.47, "O4": -1.05, "O5": -1.02}, "work_function_eV": {"clean": 4.27, "with_it": 4.66}, "d_band_centre_of_the_bonded_atoms_when_clean_eV": -0.17, "largest_move_of_a_slab_atom_Å": 0.21, "wavenumbers_cm-1": "145i 40 55 81 98 136 145 156 190 213 311 356 398 509 533", "structure_Å": "Mo1 0.00 0.00 1.06; Br2 -0.57 2.06 2.59; Br3 2.14 -0.39 2.66; O4 -0.14 -2.00 1.21; O5 -2.70 -0.30 1.16; Mo(s) -0.09 0.10 -1.49; Mo(s) 0.77 -2.39 -0.61; Mo(s) 1.61 2.03 -0.70; Mo(s) -2.63 0.63 -0.61; Mo(s) 2.53 -0.29 0.15; Mo(s) -1.87 -1.79 0.17; Mo(s) -0.90 2.62 0.12"}}, "doubts": ["Some of these results are doubtful; see the notes after them."], "notes_on_the_results": {"doubts": ["On PET-MAD the molecule broke as it landed in 107 of 112 tries, so it probably also has a faster way to split than this one."]}, "run_times": ["a search for a fragment's poses with the learned potential PET-MAD (89 atoms): 1,003 s on 16 vCPUs (AMD EPYC).", "a search for a step's saddles with the learned potential PET-MAD (89 atoms): 1,937 s on 16 vCPUs (AMD EPYC).", "rev-vdW-DF2 search for a saddle and its ends in our DFT code, with the learned potential PET-MAD choosing the steps (89 atoms): 776 s on 16 vCPUs (AMD EPYC).", "rev-vdW-DF2 relaxation of a slab in our DFT code (84 atoms): 71 s on 16 vCPUs (Intel Xeon).", "rev-vdW-DF2 single point on a slab in our DFT code, with a search for lower electronic states, 3 runs (84 to 89 atoms): 55 to 929 s each on 16 vCPUs (AMD EPYC, Intel Xeon).", "r²SCAN+rVV10 single point on a slab in our DFT code, with a search for lower electronic states, 2 runs (84 to 89 atoms): 183 to 424 s each on 16 vCPUs (AMD EPYC, Intel Xeon).", "optB88-vdW single point on a slab in our DFT code, with a search for lower electronic states, 2 runs (84 to 89 atoms): 81 to 203 s each on 16 vCPUs (Intel Xeon).", "RPBE single point on a slab in our DFT code, with a search for lower electronic states, 2 runs (84 to 89 atoms): 168 to 485 s each on 16 vCPUs (Intel Xeon).", "searches for saddles and their ends with a learned potential, and not DFT (89 atoms): 38 s on one shared H100.", "rev-vdW-DF2 force constants of an adsorbate by finite differences in our DFT code (89 atoms): 507 s on 16 vCPUs (AMD EPYC)."]}